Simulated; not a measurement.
{"formula": "AgPdNpO6", "space_group": "C2/c", "property": "relaxed structure and formation energy", "method": {"name": "r²SCAN", "program": "dft", "known_error": "On compounds of Pa to Cm in our tests, with or without rVV10, it missed over 50 measured formation enthalpies by 0.07 to 0.08 eV per atom and 147 volumes by 2.2% on average."}, "notes": ["A learned potential took the relaxation's first steps, and DFT finished it. No distortion of lower symmetry was looked for, except any that an order of spins or orbitals brings, so the crystal may be unstable against one.", "The values with spin–orbit coupling rest on a further run, with no atom moved and the spins started along c. All the others leave it out. With Pa to Cm we haven't tested the coupling's effect on the formation energy against measurement, and it can differ much between functionals and between programs.", "The hull is built from a list of measured and predicted phases of these elements, in the same method. Most of those were relaxed by a learned potential and then loosely by DFT, which in a few left the potential's cell as it was.", "In our tests the cohesive energies of 22 transition metals missed by 0.4 eV per atom on average, and a compound carries its elements' errors in proportion.", "In our tests the cohesive energies of Th to Cm missed by up to 1 eV per atom.", "The states at the Fermi level are averaged over about 0.1 eV.", "A label such as O1 counts that element's sites, in the structure's order.", "Our list of phases has no other structure of this formula, so none was compared.", "A partly filled 5f shell has several states in r²SCAN, and a calculation can end in one that is up to 0.1 eV per atom above the lowest, with another gap and another ranking of the magnetic orders. An order of the 5f electrons can distort a crystal far more here than it really does: in our tests it strained a cubic one by 3.5%.", "The moments on neptunium are the spins alone, without the orbital moment, which opposes the spin and is usually as large or larger. The real moments on neptunium, and their order, may be quite different, or they may vanish.", "Neptunium has no stable isotope, so this crystal is radioactive.", "r²SCAN puts the filled 5f levels of neptunium too high and the empty ones too low, which can close a gap, and then makes its magnetic order unreliable.", "Without a U, r²SCAN can turn an insulating oxide or halide with moments into a metal.", "r²SCAN can give a metal moments that are too large, or that the real one lacks, and can choose the wrong order."], "structure": {"cell": {"a": 5.172, "b": 9.426, "c": 9.661, "beta": 91.93}, "sites": [["Ag", "4a", 0, 0, 0], ["Pd", "4e", 0, 0.3625, 0.25], ["Np", "4e", 0, 0.691, 0.25], ["O", "8f", 0.1609, 0.4816, 0.8634], ["O", "8f", 0.1818, 0.2075, 0.3591], ["O", "8f", 0.1869, 0.1504, 0.8674]], "relaxed_in": "r²SCAN", "before_relaxation": {"source": "a calculated one from the Alexandria database", "space_group": "P-31c", "cell": {"a": 5.37, "c": 10.083}, "sites": [["Ag", "2b", 0, 0, 0], ["Pd", "2c", "1/3", "2/3", 0.25], ["Np", "2d", "2/3", "1/3", 0.25], ["O", "12i", 0.0001, 0.3563, 0.642]]}}, "values": {"formation_energy_eV_per_atom": -1.46, "energy_above_hull_meV_per_atom": 69, "cohesive_energy_eV_per_atom": 4.61, "band_gap_eV": 0.0, "states_at_fermi_level_per_eV_per_atom": 0.23, "unenhanced_sommerfeld_coefficient_mJ_per_K2_per_mol_of_atoms": 0.54, "density_g_per_cm3": 7.72, "volume_Å3_per_atom": 13.07, "magnetic_order": "ferromagnetic", "kind_of_order_is_decided_in_this_method": true, "net_moment_μB_per_formula_unit": 1.85, "formation_energy_with_spin_orbit_eV_per_atom": -1.496, "band_gap_with_spin_orbit_eV": 0.0, "states_at_fermi_level_with_spin_orbit_per_eV_per_atom": 0.3, "dimensions_of_bonding": 3, "is_polar": false, "nearest_neighbours_Å": {"Np–O": 1.99, "Pd–O": 2.0, "Ag–O": 2.16}, "neighbours": {"Ag": "6 O (2 at 2.16, 2 at 2.17 and 2 at 2.58 Å) [AgO₆ octahedron, uneven bonds, angles 85 to 95°]", "Pd": "6 O (2 at 2.00, 2 at 2.01 and 2 at 2.02 Å) [PdO₆ octahedron, angles 83 to 94°]", "Np": "6 O (2 at 1.99, 2 at 2.09 and 2 at 2.12 Å) [NpO₆ octahedron, angles 80 to 96°]", "O1": "1 Pd at 2.00 Å, 1 Np at 2.12 Å and 1 Ag at 2.17 Å", "O2": "1 Np at 1.99 Å, 1 Pd at 2.02 Å and 1 Ag at 2.58 Å", "O3": "1 Pd at 2.01 Å, 1 Np at 2.09 Å and 1 Ag at 2.16 Å"}, "shortest_distances_of_other_pairs_Å": {"Pd–Np": 3.05, "Ag–Pd": 3.71, "Ag–Np": 3.78}, "lowest_mixture_of_other_formulas": [{"formula": "AgPd3O6", "space_group": "Cmmm", "share_of_atoms": 0.37, "formation_energy_eV_per_atom": -0.489, "structure_is_from": "OQMD"}, {"formula": "NpO3", "space_group": "I4/mcm", "share_of_atoms": 0.296, "formation_energy_eV_per_atom": -2.971, "structure_is_by_analogy": true}, {"formula": "Ag2NpO4", "space_group": "C2/m", "share_of_atoms": 0.259, "formation_energy_eV_per_atom": -1.798, "structure_is_from": "Alexandria"}, {"formula": "O2", "space_group": "C2/m", "share_of_atoms": 0.074, "formation_energy_eV_per_atom": -0.028, "structure_is_from": "the Materials Project"}], "energy_above_that_mixture_meV_per_atom": 69}, "notes_on_the_results": {"notes": ["The crystal's relaxation began in space group P-31c with 18 atoms in the primitive cell, and didn't keep that symmetry.", "Through its 6 O, Ag shares corners with 6 Pd and 6 Np. Through its 6 O, Pd shares edges with 3 Np, and corners with 6 Ag. Through its 6 O, Np shares edges with 3 Pd, and corners with 6 Ag.", "The formation energy is relative to fcc Ag, fcc Pd (ferromagnetic in r²SCAN, unlike the real metal; the moments lower that metal by about 10 meV per Pd atom), α-Np and O₂ molecules."]}, "run_times": {"relaxation_and_ground_state": ["The learned potential PET-OMat, first guess at the structure, which DFT may not use (18 atoms): 14 s on 4 vCPUs (AMD EPYC).", "r²SCAN single point, 9 runs (18 atoms): from 38 s (150 k-points, light settings) to 3.4 min (150 k-points, spin-polarised, light settings) on 4 vCPUs (Intel Xeon), summing to 16 min.", "r²SCAN single point, 36 runs: from 20 s (18 atoms, 75 k-points, spin-polarised, light settings) to 14 min (36 atoms, 300 k-points, spin-polarised) on 16 vCPUs, summing to 1.7 h.", "r²SCAN relaxation, 4 runs: from 42 s (18 atoms, 196 k-points, 6 steps) to 48 min (36 atoms, 300 k-points, spin-polarised, 21 steps) on 16 vCPUs (Intel Xeon), summing to 61 min.", "r²SCAN single point with band energies, 2 runs (18 atoms, 384 k-points, spin-polarised): 49 s (bands at 32 k-points) and 4.2 min (bands at 310 k-points) on 16 vCPUs.", "r²SCAN single point with density of states (18 atoms, 108 k-points, 864-point k-mesh for the density of states, spin-polarised): 31 s on 16 vCPUs (AMD EPYC).", "r²SCAN+SOC single point with density of states (18 atoms, 108 k-points, 864-point k-mesh for the density of states): 12 min on 16 vCPUs (Intel Xeon).", "Together these used 49 vCPU-hours."]}}